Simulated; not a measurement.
{"material": "P2₁/c MoO₂(10-1) on Aem2 Ta₃S₂(010)", "family": "joints between two conductors", "design": {"substrate": "Ta3S2", "film": "MoO2", "fit": 1}, "method": "One abrupt interface between two stoichiometric slabs in vacuum, at 0 K, with the film strained to the substrate. Indices are on the axes of each space group's standard setting. Each crystal was relaxed beforehand in r²SCAN+rVV10 in VASP. The learned potential PET-MAD ranked its faces and endings, and with D3 chose the arrangement, and but for magnetic metals and some other magnets set the film's thinning and inner displacements and each slab's far face, which DFT holds as they are. r²SCAN+rVV10 in our DFT code (PAW, 480 eV, dipole correction) relaxed up to 6 Å on each side of the interface, and the same atoms of each slab alone, for up to three pairs of endings. The values are those of the pair with the highest work of separation less the cost of its two cuts, which is the potential's less what the bare slabs gain in DFT.", "check_against_measurements": {"summary": "The works were compared with published values for 30 pairs. The 6 pairs of solid elements, whose values rest on estimated surface energies, were 0.27 J/m² off (root mean square), but the 24 of a metal on a carbide, nitride or boride, mostly measured as liquid drops and then raised by 28% (the median by which the solid metals' calculated surface energies exceed their liquids' measured surface tensions), were 1.3 J/m² too high on average, and their differences hardly beat predicting none (1.15 against 1.26 J/m²). The work functions of 41 faces, nearly all of elements, were 0.31 eV off, and 0.11 eV too low on average. Works between other compounds, and the distance, are unchecked. About a fifth of the library was added after this comparison: most of its magnets, ordered alloys and semimetals, every crystal of over 24 atoms, and those with Pr, Nd or a noble gas.", "properties": {"work of separation": {"bar": "missed, with an error in a change of 1.18 J/m², against a bar of 0.45 and 1.44 for predicting no change", "least_change_taken_as_resolved": "1.45 J/m²"}, "contact potential": {"bar": "missed, with an error in a change of 0.41 eV, against a bar of 0.30 and 0.82 for predicting no change", "least_change_taken_as_resolved": "0.45 eV"}}}, "warnings": ["MoO₂ is taken to have no magnetic order, and so has no spin here, whether or not r²SCAN would give it a moment.", "Nothing tests how far the two crystals would react in time, or whether this interface could be grown. Other faces, endings or oxygen contents can give very different values."], "caution": "Some of these results are doubtful; see the notes after them.", "substrate": {"formula": "Ta3S2", "space_group": "Aem2", "lattice_lengths_A": [7.476, 17.226, 5.619], "face": "(010)", "cells_in_the_ending": 1, "outer_planes_before_relaxing": "S₂, Ta₂S₂ at 1.2 Å, Ta₂ at 2.2 Å", "on_the_relaxed_bare_face": "each element's outermost atom lies at a depth of 0.0 Å for S and 1.3 Å for Ta", "bare_work_function_eV": 4.94}, "film": {"formula": "MoO2", "space_group": "P2_1/c", "lattice_lengths_A": [5.534, 4.865, 5.636], "face": "(10-1)", "cells_in_the_ending": 1, "outer_planes_before_relaxing": "O₂, Mo₂ at 1.1 Å, O₂ at 2.2 Å, O₂ at 2.5 Å (the cut goes through a plane of O₃, and leaves it partly filled, with O₂)", "on_the_relaxed_bare_face": "each element's outermost atom lies at a depth of 0.0 Å for O and 1.2 Å for Mo", "note": "The lattice lengths are the unstrained crystal's, and the bare levels the strained film's.", "bare_work_function_eV": 4.81}, "fit": "3 cells of MoO₂(10-1) on 2 of Ta₃S₂(010), with [101] along [001], in 84.0 Å² and 170 atoms; the film is strained by +2.5% and +0.9% in the plane and −2.4% along its normal", "values": {"work_of_separation_J_per_m2": 0.29, "shortest_distance_across_A": 2.88, "contact_potential_eV": -0.13}, "standard_errors": {}, "definitions": {"work_of_separation_J_per_m2": "The energy to part the interface into two relaxed slabs, with the film still strained.", "shortest_distance_across_A": "The shortest distance between an atom of the substrate and one of the film.", "contact_potential_eV": "The film's work function less the substrate's, on the bare faces that join."}, "search": ["the learned potential PET-MAD, with D3's dispersion, relaxed 32 placings, and has a work of separation of 0.25 J/m² for this one", "Ta₃S₂ ends, before relaxing and in one cell of its face, in S₂, Ta₂S₂ at 1.2 Å, Ta₂ at 2.2 Å", "MoO₂ ends, before relaxing and in one cell of its face, in O₂, Mo₂ at 1.1 Å, O₂ at 2.2 Å, O₂ at 2.5 Å (the cut goes through a plane of O₃, and leaves it partly filled, with O₂)"], "other_endings": [], "bonding": "shortest distance across 2.88 Å (O–S, the film's atom first); contacts within 1.17 times their covalent radii and 0.7 Å of both atoms' shortest: none", "structure": {"cell_A": [[5.619, 0.0, 0.0], [0.0, 14.953, 0.0], [0.0, 0.0, 44.8]], "symbols": "S S Ta Ta S S Ta Ta Ta Ta Ta Ta Ta Ta S S Ta Ta S S S S Ta Ta S S Ta Ta Ta Ta Ta Ta Ta Ta S S Ta Ta S S S S Ta Ta S S Ta Ta Ta Ta Ta Ta Ta Ta S S Ta Ta S S S S Ta Ta S S Ta Ta Ta Ta Ta Ta Ta Ta S S Ta Ta S S O O Mo Mo O O O O Mo Mo O O O O Mo Mo O O O O Mo Mo O O O O Mo Mo O O O O Mo Mo O O O O Mo Mo O O O O Mo Mo O O O O Mo Mo O O O O Mo Mo O O O O Mo Mo O O O O Mo Mo O O O O Mo Mo O O O O Mo Mo O O O O Mo Mo O O", "substrate_atoms": 80, "positions_from_the_learned_potential_A": [[0.6, 6.31, 7.21], [3.41, 1.16, 7.21], [4.2, 6.74, 8.53], [1.39, 0.73, 8.52], [3.5, 4.42, 8.5], [0.7, 3.05, 8.5], [1.39, 5.37, 9.43], [4.2, 2.11, 9.43], [5.57, 7.44, 10.9], [2.76, 0.04, 10.9], [4.11, 4.89, 10.85], [1.3, 2.59, 10.85], [4.25, 2.1, 12.3], [1.44, 5.38, 12.3], [0.71, 3.11, 13.17], [3.52, 4.37, 13.17], [1.4, 0.78, 13.31], [4.21, 6.69, 13.31], [3.51, 1.29, 14.47], [0.7, 6.19, 14.47], [3.51, 6.19, 15.87], [0.7, 1.29, 15.87], [1.4, 6.69, 17.03], [4.21, 0.78, 17.03], [0.71, 4.37, 17.17], [3.52, 3.11, 17.17], [4.25, 5.38, 18.04], [1.44, 2.1, 18.04], [2.76, 7.44, 19.44], [5.58, 0.03, 19.45], [1.31, 4.89, 19.49], [4.12, 2.59, 19.49], [1.4, 2.11, 20.91], [4.21, 5.36, 20.9], [3.52, 3.05, 21.85], [0.71, 4.42, 21.85], [4.23, 0.75, 21.84], [1.4, 6.74, 21.83], [0.63, 1.15, 23.11], [3.43, 6.29, 23.09], [0.6, 13.79, 7.21], [3.41, 8.64, 7.21], [4.2, 14.22, 8.53], [1.39, 8.21, 8.52], [3.5, 11.9, 8.5], [0.7, 10.53, 8.5], [1.39, 12.85, 9.43], [4.2, 9.58, 9.43], [5.57, 14.91, 10.9], [2.76, 7.51, 10.9], [4.11, 12.36, 10.85], [1.3, 10.06, 10.85], [4.25, 9.58, 12.3], [1.44, 12.85, 12.3], [0.71, 10.59, 13.17], [3.52, 11.84, 13.17], [1.4, 8.26, 13.31], [4.21, 14.17, 13.31], [3.51, 8.77, 14.47], [0.7, 13.66, 14.47], [3.51, 13.66, 15.87], [0.7, 8.77, 15.87], [1.4, 14.17, 17.03], [4.21, 8.26, 17.03], [0.71, 11.84, 17.17], [3.52, 10.59, 17.17], [4.25, 12.85, 18.04], [1.44, 9.58, 18.04], [2.77, 14.92, 19.45], [5.57, 7.51, 19.45], [1.31, 12.36, 19.49], [4.12, 10.06, 19.49], [1.39, 9.59, 20.91], [4.21, 12.84, 20.91], [3.51, 10.53, 21.85], [0.71, 11.9, 21.86], [4.2, 8.21, 21.83], [1.42, 14.21, 21.83], [0.59, 8.66, 23.11], [3.45, 13.8, 23.12], [1.72, 2.65, 37.59], [4.64, 3.18, 37.28], [3.09, 2.63, 36.28], [0.49, 2.68, 36.13], [4.6, 1.54, 35.39], [1.84, 1.5, 35.23], [3.18, 4.04, 35.06], [0.48, 4.12, 34.92], [4.48, 0.13, 33.93], [1.99, 5.06, 33.81], [0.39, 1.07, 32.94], [3.3, 1.19, 32.78], [4.64, 3.65, 32.68], [1.91, 3.56, 32.52], [0.3, 2.56, 31.61], [3.45, 2.65, 31.45], [1.85, 1.65, 30.54], [4.73, 1.55, 30.38], [0.46, 4.02, 30.29], [3.36, 4.14, 30.14], [1.75, 0.15, 29.24], [4.89, 5.08, 29.14], [3.27, 1.09, 28.12], [0.57, 1.18, 27.99], [1.91, 3.71, 27.84], [4.77, 3.66, 27.69], [3.27, 2.54, 26.93], [0.67, 2.6, 26.77], [4.72, 2.08, 25.74], [2.04, 2.63, 25.45], [1.72, 7.63, 37.59], [4.64, 8.16, 37.28], [3.09, 7.61, 36.28], [0.49, 7.67, 36.13], [4.6, 6.53, 35.39], [1.84, 6.48, 35.23], [3.18, 9.03, 35.06], [0.48, 9.1, 34.92], [4.48, 5.11, 33.93], [1.99, 10.04, 33.81], [0.39, 6.05, 32.94], [3.3, 6.18, 32.78], [4.64, 8.63, 32.68], [1.91, 8.55, 32.52], [0.3, 7.55, 31.61], [3.45, 7.63, 31.45], [1.85, 6.63, 30.56], [4.73, 6.54, 30.39], [0.46, 9.0, 30.29], [3.36, 9.13, 30.14], [1.76, 5.13, 29.27], [4.88, 10.07, 29.14], [3.28, 6.07, 28.16], [0.58, 6.16, 28.02], [1.92, 8.7, 27.85], [4.77, 8.64, 27.69], [3.28, 7.5, 26.97], [0.68, 7.56, 26.8], [4.74, 6.99, 25.81], [2.06, 7.52, 25.49], [1.72, 12.61, 37.59], [4.64, 13.15, 37.28], [3.09, 12.6, 36.28], [0.49, 12.65, 36.13], [4.6, 11.51, 35.39], [1.84, 11.47, 35.23], [3.18, 14.01, 35.06], [0.48, 14.09, 34.92], [4.48, 10.1, 33.93], [1.99, 0.08, 33.81], [0.39, 11.04, 32.94], [3.3, 11.16, 32.78], [4.64, 13.62, 32.68], [1.91, 13.53, 32.52], [0.3, 12.53, 31.61], [3.45, 12.62, 31.45], [1.85, 11.62, 30.55], [4.73, 11.52, 30.39], [0.46, 13.99, 30.27], [3.35, 14.11, 30.11], [1.76, 10.12, 29.27], [4.88, 0.1, 29.12], [3.28, 11.07, 28.14], [0.56, 11.12, 28.0], [1.9, 13.69, 27.79], [4.76, 13.63, 27.66], [3.25, 12.48, 26.91], [0.64, 12.52, 26.78], [4.71, 12.02, 25.74], [1.99, 12.44, 25.45]], "relaxed_positions_A": [[0.6, 6.31, 7.21], [3.41, 1.16, 7.21], [4.2, 6.74, 8.53], [1.39, 0.73, 8.52], [3.5, 4.42, 8.5], [0.7, 3.05, 8.5], [1.39, 5.37, 9.43], [4.2, 2.11, 9.43], [5.57, 7.44, 10.9], [2.76, 0.04, 10.9], [4.11, 4.89, 10.85], [1.3, 2.59, 10.85], [4.25, 2.1, 12.3], [1.44, 5.38, 12.3], [0.71, 3.11, 13.17], [3.52, 4.37, 13.17], [1.4, 0.78, 13.31], [4.21, 6.69, 13.31], [3.51, 1.29, 14.47], [0.7, 6.19, 14.47], [3.51, 6.19, 15.87], [0.7, 1.29, 15.87], [1.4, 6.69, 17.03], [4.21, 0.78, 17.03], [0.71, 4.37, 17.17], [3.52, 3.11, 17.17], [4.25, 5.38, 18.04], [1.44, 2.1, 18.04], [2.8, 7.44, 19.46], [5.62, 0.03, 19.45], [1.3, 4.91, 19.49], [4.12, 2.57, 19.49], [1.42, 2.08, 20.94], [4.22, 5.39, 20.93], [3.51, 3.08, 21.84], [0.7, 4.39, 21.84], [4.22, 0.76, 21.86], [1.37, 6.72, 21.87], [0.66, 1.14, 23.14], [3.43, 6.25, 23.13], [0.6, 13.79, 7.21], [3.41, 8.64, 7.21], [4.2, 14.22, 8.53], [1.39, 8.21, 8.52], [3.5, 11.9, 8.5], [0.7, 10.53, 8.5], [1.39, 12.85, 9.43], [4.2, 9.58, 9.43], [5.57, 14.91, 10.9], [2.76, 7.51, 10.9], [4.11, 12.36, 10.85], [1.3, 10.06, 10.85], [4.25, 9.58, 12.3], [1.44, 12.85, 12.3], [0.71, 10.59, 13.17], [3.52, 11.84, 13.17], [1.4, 8.26, 13.31], [4.21, 14.17, 13.31], [3.51, 8.77, 14.47], [0.7, 13.66, 14.47], [3.51, 13.66, 15.87], [0.7, 8.77, 15.87], [1.4, 14.17, 17.03], [4.21, 8.26, 17.03], [0.71, 11.84, 17.17], [3.52, 10.59, 17.17], [4.25, 12.85, 18.04], [1.44, 9.58, 18.04], [2.81, 14.92, 19.45], [5.61, 7.52, 19.46], [1.31, 12.38, 19.49], [4.1, 10.04, 19.5], [1.41, 9.56, 20.95], [4.23, 12.87, 20.94], [3.5, 10.55, 21.85], [0.7, 11.86, 21.84], [4.17, 8.22, 21.87], [1.4, 14.19, 21.85], [0.59, 8.64, 23.17], [3.46, 13.81, 23.13], [2.22, 2.86, 37.39], [5.13, 3.39, 37.08], [3.58, 2.84, 36.08], [0.98, 2.89, 35.93], [5.09, 1.75, 35.19], [2.33, 1.71, 35.03], [3.67, 4.25, 34.86], [0.97, 4.33, 34.72], [4.97, 0.34, 33.73], [2.48, 5.27, 33.61], [0.89, 1.28, 32.74], [3.79, 1.4, 32.58], [5.13, 3.86, 32.48], [2.4, 3.77, 32.32], [0.8, 2.77, 31.41], [3.94, 2.86, 31.25], [2.33, 1.84, 30.33], [5.22, 1.73, 30.21], [0.96, 4.22, 30.06], [3.85, 4.35, 29.88], [2.24, 0.36, 29.01], [5.42, 5.34, 28.92], [3.8, 1.32, 27.91], [1.03, 1.43, 27.79], [2.38, 4.0, 27.46], [5.24, 4.0, 27.43], [3.8, 2.79, 26.74], [1.01, 2.83, 26.61], [5.15, 2.6, 25.36], [2.46, 2.58, 25.35], [2.22, 7.84, 37.39], [5.13, 8.37, 37.08], [3.58, 7.82, 36.08], [0.98, 7.88, 35.93], [5.09, 6.74, 35.19], [2.33, 6.69, 35.03], [3.67, 9.24, 34.86], [0.97, 9.31, 34.72], [4.97, 5.32, 33.73], [2.48, 10.25, 33.61], [0.89, 6.26, 32.74], [3.79, 6.39, 32.58], [5.13, 8.84, 32.48], [2.4, 8.76, 32.32], [0.8, 7.76, 31.41], [3.94, 7.84, 31.25], [2.33, 6.82, 30.39], [5.22, 6.73, 30.22], [0.96, 9.2, 30.09], [3.85, 9.32, 29.93], [2.25, 5.38, 29.03], [5.4, 10.26, 28.95], [3.77, 6.31, 27.99], [1.11, 6.47, 27.86], [2.44, 8.92, 27.65], [5.31, 8.87, 27.44], [3.85, 7.72, 26.75], [1.22, 7.84, 26.46], [5.29, 7.0, 25.75], [2.69, 8.04, 25.3], [2.22, 12.82, 37.39], [5.13, 13.36, 37.08], [3.58, 12.81, 36.08], [0.98, 12.86, 35.93], [5.09, 11.72, 35.19], [2.33, 11.68, 35.03], [3.67, 14.22, 34.86], [0.97, 14.3, 34.72], [4.97, 10.3, 33.73], [2.48, 0.29, 33.61], [0.89, 11.24, 32.74], [3.79, 11.37, 32.58], [5.13, 13.83, 32.48], [2.4, 13.74, 32.32], [0.8, 12.74, 31.41], [3.94, 12.83, 31.25], [2.34, 11.82, 30.34], [5.23, 11.7, 30.21], [0.97, 14.18, 30.05], [3.84, 14.3, 29.89], [2.25, 10.3, 29.05], [5.4, 0.32, 28.93], [3.82, 11.27, 27.93], [1.03, 11.36, 27.82], [2.4, 13.94, 27.43], [5.24, 13.95, 27.4], [3.82, 12.7, 26.74], [1.01, 12.74, 26.63], [5.19, 12.44, 25.37], [2.44, 12.36, 25.39]], "largest_force_eV_per_A": 0.057}, "notes_on_the_results": {"warnings": ["The joined cell has rearranged, moving an atom of O in MoO₂ by 1.3 Å, and another search could end elsewhere."]}, "run_times": ["structure search with the learned potential PET-MAD and D3 (170 atoms): 321 s on 16 vCPUs (AMD EPYC).", "r²SCAN+rVV10 relaxation of a slab in our DFT code, 4 runs (80 to 170 atoms): 263 to 3,878 s each on 16 vCPUs (Intel Xeon).", "r²SCAN+rVV10 single point of a slab in our DFT code, 3 runs (80 to 170 atoms): 35 to 380 s each on 16 vCPUs (AMD EPYC, Intel Xeon)."]}